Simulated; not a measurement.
{"formula": "Pd5AuH4", "space_group": "C2/m", "property": "plasma frequency and Fermi velocity", "method": {"name": "r²SCAN", "program": "The DFT code and BoltzTraP2 26.3.1", "known_error": "In our tests on 28 metals, its plasma frequencies missed the measured ones by 13% in the median and were mostly too high, most of all in the magnets Fe and FeSn, at 1.7 and 2.6 times the measured."}, "notes": ["BoltzTraP2 interpolated the bands from 557 irreducible k-points. The sums over the Fermi surface are at 300 K, without spin–orbit coupling. The plasma frequency is Drude's, unscreened. All electrons are taken to have one mean free path λ, which isn't calculated. Correlations that make electrons heavier are left out."], "values": {"plasma_frequency_eV": 5.07, "rms_fermi_velocity_1e5_m_per_s": 6.71, "resistivity_times_mean_free_path_1e-16_ohm_m2": 13.3, "lowest_plasma_frequency_eV": 4.23, "highest_plasma_frequency_eV": 5.97, "resistivity_times_mean_free_path_along_best_axis_1e-16_ohm_m2": 9.16, "resistivity_times_mean_free_path_along_worst_axis_1e-16_ohm_m2": 19.8}, "structure": {"cell": {"a": 12.821, "b": 2.904, "c": 5.978, "beta": 105.33}, "sites": [["Pd", "2a", 0, 0, 0], ["Pd", "4i", 0.3333, 0, 0.1635], ["Pd", "4i", 0.3388, 0, 0.6534], ["Au", "2c", 0, 0, 0.5], ["H", "4i", 0.2484, 0, 0.3484], ["H", "4i", 0.4092, 0, 0.9545]], "relaxed_in": "r²SCAN", "starting_structure": "a calculated one from the Alexandria database"}, "ground_state": {"method": "r²SCAN", "program": "dft", "energy_above_hull_meV_per_atom": 8, "magnetic_order": "none"}, "notes_on_the_results": {"notes": ["The plasma frequency is 5.97 eV along b, 4.84 at 14° from [101] and 4.23 at 26° from c, with a root mean square of 5.07. On their own k-mesh, these sums have 0.23 states per eV and atom at the Fermi level.", "The resistivity times λ is 9.16 × 10⁻¹⁶ Ω m² along b, 15.1 at 24° from [101] and 19.8 at 17° from [10−1], with a harmonic mean of 13.3."]}, "run_times": {"this_property": ["r²SCAN single point with band energies, 3 runs (10 atoms, 450 k-points): from 14 s (bands at 557 k-points) to 16 s (bands at 205 k-points) on 16 vCPUs (Intel Xeon), summing to 44 s.", "BoltzTraP2, band interpolation and Boltzmann transport, 2 runs (10 atoms, 6 bands): 10 s (205 irreducible k-points) and 10 s (557 irreducible k-points) on 4 vCPUs (Intel Xeon).", "Together these used 13 vCPU-minutes."]}}